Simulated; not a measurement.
{"series": "Core levels after adsorption of compounds of Zr on bare Ir(111)", "what_changes": "the ligands", "about": "These values are gathered from the members' own records, and the series may have further members that aren't given here. A pair of members is compared in the methods that have both. The methods disagree on it if two put it in opposite orders, each by more than any stated margin, and it's otherwise too close to tell if one is within that margin. Signs are counted likewise. A percentage is null where the mean size is within the margin. Agreement between methods doesn't show that they're right.", "quantities": [{"quantity": "Zr 3d5/2 binding energy from the Fermi level, in eV", "methods_and_checks": ["Plane-wave PAW DFT in VASP 6.6.1, as the difference of total energies with and without a core hole, corrected on a surface for the hole's periodic images. Each functional takes the same structure, which r²SCAN+rVV10 in our DFT code relaxed, mostly from a learned potential's proposal. Each element's binding energies are tied to one measured line, so the functionals' agreement on their size shows little, and it's their changes between members that test them. The runs have a frozen core, and on our test molecules r²SCAN's 2p shifts of Al, Si, P and S were on average 6 to 7% larger than all-electron PySCF's, by up to 0.6 eV, and some metals' were off by as large a share or more. A small shift whose initial- and final-state parts nearly cancel can be off by a larger one. A member with unlike atoms of an element gives the sort that its note names. Unless the quantity names an element, that atom can be of another element from one member to the next, as the one that binds comes first. Outside metals each face has its own zero, its vacuum level, so a change of binding energy between faces includes that of their potentials, and spectra wouldn't show it as it stands. Members can differ in their site and coverage, and their own records have the known errors."], "members": [{"member": "ZrCl4", "note": "3d5/2 of Zr in ZrCl4, bonded to 4 Cl, and to 2 Ir of the surface; its sort is unchecked against measurements", "r²SCAN": 180.46, "RPBE": 180.31, "PBEsol": 180.24}, {"member": "Zr(NMe2)4", "note": "3d5/2 of Zr in Zr(NMe2)4, bonded to 4 N, and to 2 Ir of the surface; its sort is unchecked against measurements", "r²SCAN": 180.05, "RPBE": 179.95, "PBEsol": 179.82}, {"member": "ZrCp(NMe2)3", "note": "3d5/2 of Zr in ZrCp(NMe2)3, bonded to 3 N and 5 C; its sort is unchecked against measurements", "r²SCAN": 180.66, "RPBE": 180.51, "PBEsol": 180.42}, {"member": "Zr(NEtMe)4", "note": "3d5/2 of Zr in Zr(NEtMe)4, bonded to 4 N, and to 2 Ir of the surface; its sort is unchecked against measurements", "r²SCAN": 180.15, "RPBE": 180.04, "PBEsol": 179.91}], "agreement": {"margin": 0.1, "all methods": {"on_each_member's_sign": {"agree": 4, "disagree": 0}, "on_each_pair's_order": {"agree": 5, "disagree": 0, "too_close_to_tell": 1}}, "RPBE against r²SCAN": {"on_each_member's_sign": {"agree": 4, "disagree": 0}, "on_each_pair's_order": {"agree": 5, "disagree": 0, "too_close_to_tell": 1}, "mean_difference": -0.128, "mean_absolute_difference_as_percent_of_the_mean_size": 0.1, "mean_absolute_difference_in_changes_between_members_as_percent_of_their_mean_size": 8.9}, "PBEsol against r²SCAN": {"on_each_member's_sign": {"agree": 4, "disagree": 0}, "on_each_pair's_order": {"agree": 5, "disagree": 0, "too_close_to_tell": 1}, "mean_difference": -0.233, "mean_absolute_difference_as_percent_of_the_mean_size": 0.1, "mean_absolute_difference_in_changes_between_members_as_percent_of_their_mean_size": 3.3}}}, {"quantity": "shift of the named atom's line from the free molecule's, in eV", "methods_and_checks": ["Plane-wave PAW DFT in VASP 6.6.1, as the difference of total energies with and without a core hole, corrected on a surface for the hole's periodic images. Each functional takes the same structure, which r²SCAN+rVV10 in our DFT code relaxed, mostly from a learned potential's proposal. Each element's binding energies are tied to one measured line, so the functionals' agreement on their size shows little, and it's their changes between members that test them. The runs have a frozen core, and on our test molecules r²SCAN's 2p shifts of Al, Si, P and S were on average 6 to 7% larger than all-electron PySCF's, by up to 0.6 eV, and some metals' were off by as large a share or more. A small shift whose initial- and final-state parts nearly cancel can be off by a larger one. A member with unlike atoms of an element gives the sort that its note names. Unless the quantity names an element, that atom can be of another element from one member to the next, as the one that binds comes first. Outside metals each face has its own zero, its vacuum level, so a change of binding energy between faces includes that of their potentials, and spectra wouldn't show it as it stands. Members can differ in their site and coverage, and their own records have the known errors."], "members": [{"member": "ZrCl4", "note": "3d5/2 of Zr in ZrCl4, bonded to 4 Cl, and to 2 Ir of the surface; counted from free ZrCl4's Zr bonded to 4 Cl; its sort is unchecked against measurements", "r²SCAN": -3.33, "RPBE": -3.33, "PBEsol": -3.07}, {"member": "Zr(NMe2)4", "note": "3d5/2 of Zr in Zr(NMe2)4, bonded to 4 N, and to 2 Ir of the surface; counted from free Zr(NMe2)4's Zr bonded to 4 N; its sort is unchecked against measurements", "r²SCAN": 0.4, "RPBE": 0.27, "PBEsol": 0.54}, {"member": "ZrCp(NMe2)3", "note": "3d5/2 of Zr in ZrCp(NMe2)3, bonded to 3 N and 5 C; counted from free ZrCp(NMe2)3's Zr bonded to 3 N and 5 C; its sort is unchecked against measurements", "r²SCAN": 0.77, "RPBE": 0.61, "PBEsol": 0.87}, {"member": "Zr(NEtMe)4", "note": "3d5/2 of Zr in Zr(NEtMe)4, bonded to 4 N, and to 2 Ir of the surface; counted from free Zr(NEtMe)4's Zr bonded to 4 N; its sort is unchecked against measurements", "r²SCAN": 0.56, "RPBE": 0.44, "PBEsol": 0.68}], "agreement": {"margin": 0.1, "all methods": {"on_each_member's_sign": {"agree": 4, "disagree": 0}, "on_each_pair's_order": {"agree": 6, "disagree": 0}}, "RPBE against r²SCAN": {"on_each_member's_sign": {"agree": 4, "disagree": 0}, "on_each_pair's_order": {"agree": 6, "disagree": 0}, "mean_difference": -0.103, "mean_absolute_difference_as_percent_of_the_mean_size": 8.1, "mean_absolute_difference_in_changes_between_members_as_percent_of_their_mean_size": 3.9}, "PBEsol against r²SCAN": {"on_each_member's_sign": {"agree": 4, "disagree": 0}, "on_each_pair's_order": {"agree": 6, "disagree": 0}, "mean_difference": 0.155, "mean_absolute_difference_as_percent_of_the_mean_size": 12.3, "mean_absolute_difference_in_changes_between_members_as_percent_of_their_mean_size": 4.0}}}, {"quantity": "shift from the substrate's own line, of a surface atom that the species has changed, in eV", "methods_and_checks": ["Plane-wave PAW DFT in VASP 6.6.1, as the difference of total energies with and without a core hole, corrected on a surface for the hole's periodic images. Each functional takes the same structure, which r²SCAN+rVV10 in our DFT code relaxed, mostly from a learned potential's proposal. Each element's binding energies are tied to one measured line, so the functionals' agreement on their size shows little, and it's their changes between members that test them. The runs have a frozen core, and on our test molecules r²SCAN's 2p shifts of Al, Si, P and S were on average 6 to 7% larger than all-electron PySCF's, by up to 0.6 eV, and some metals' were off by as large a share or more. A small shift whose initial- and final-state parts nearly cancel can be off by a larger one. A member with unlike atoms of an element gives the sort that its note names. Unless the quantity names an element, that atom can be of another element from one member to the next, as the one that binds comes first. Outside metals each face has its own zero, its vacuum level, so a change of binding energy between faces includes that of their potentials, and spectra wouldn't show it as it stands. Members can differ in their site and coverage, and their own records have the known errors."], "members": [{"member": "ZrCl4", "note": "4f7/2 of surface Ir bonded to 9 Ir, and to Cl and Zr of the species; its sort is unchecked against measurements", "r²SCAN": -0.29, "RPBE": -0.29, "PBEsol": -0.27}, {"member": "Zr(NMe2)4", "note": "4f7/2 of surface Ir bonded to 9 Ir, and to N of the species; its sort is unchecked against measurements", "r²SCAN": -0.12, "RPBE": -0.12, "PBEsol": -0.12}, {"member": "ZrCp(NMe2)3", "note": "4f7/2 of surface Ir bonded to 9 Ir, and to N of the species; its sort is unchecked against measurements", "r²SCAN": -0.19, "RPBE": -0.2, "PBEsol": -0.19}, {"member": "Zr(NEtMe)4", "note": "4f7/2 of surface Ir bonded to 9 Ir, and to N of the species; its sort is unchecked against measurements", "r²SCAN": -0.11, "RPBE": -0.12, "PBEsol": -0.11}], "agreement": {"margin": 0.1, "all methods": {"on_each_member's_sign": {"agree": 4, "disagree": 0}, "on_each_pair's_order": {"agree": 2, "disagree": 0, "too_close_to_tell": 4}}, "RPBE against r²SCAN": {"on_each_member's_sign": {"agree": 4, "disagree": 0}, "on_each_pair's_order": {"agree": 2, "disagree": 0, "too_close_to_tell": 4}, "mean_difference": -0.005, "mean_absolute_difference_as_percent_of_the_mean_size": 2.8, "mean_absolute_difference_in_changes_between_members_as_percent_of_their_mean_size": 6.6}, "PBEsol against r²SCAN": {"on_each_member's_sign": {"agree": 4, "disagree": 0}, "on_each_pair's_order": {"agree": 2, "disagree": 0, "too_close_to_tell": 4}, "mean_difference": 0.005, "mean_absolute_difference_as_percent_of_the_mean_size": 2.8, "mean_absolute_difference_in_changes_between_members_as_percent_of_their_mean_size": 9.8}}}, {"quantity": "N 1s binding energy from the Fermi level, in eV", "methods_and_checks": ["Plane-wave PAW DFT in VASP 6.6.1, as the difference of total energies with and without a core hole, corrected on a surface for the hole's periodic images. Each functional takes the same structure, which r²SCAN+rVV10 in our DFT code relaxed, mostly from a learned potential's proposal. Each element's binding energies are tied to one measured line, so the functionals' agreement on their size shows little, and it's their changes between members that test them. The runs have a frozen core, and on our test molecules r²SCAN's 2p shifts of Al, Si, P and S were on average 6 to 7% larger than all-electron PySCF's, by up to 0.6 eV, and some metals' were off by as large a share or more. A small shift whose initial- and final-state parts nearly cancel can be off by a larger one. A member with unlike atoms of an element gives the sort that its note names. Unless the quantity names an element, that atom can be of another element from one member to the next, as the one that binds comes first. Outside metals each face has its own zero, its vacuum level, so a change of binding energy between faces includes that of their potentials, and spectra wouldn't show it as it stands. Members can differ in their site and coverage, and their own records have the known errors."], "members": [{"member": "Zr(NMe2)4", "note": "1s of N in Zr(NMe2)4, bonded to 2 C and Zr, and to Ir of the surface; its sort is unchecked against measurements", "r²SCAN": 397.92, "RPBE": 398.0, "PBEsol": 398.15}, {"member": "ZrCp(NMe2)3", "note": "1s of N in ZrCp(NMe2)3, bonded to 2 C and Zr, and to Ir of the surface; its sort is unchecked against measurements", "r²SCAN": 398.81, "RPBE": 398.84, "PBEsol": 398.98}, {"member": "Zr(NEtMe)4", "note": "1s of N in Zr(NEtMe)4, bonded to 2 C and Zr, and to Ir of the surface; its sort is unchecked against measurements", "r²SCAN": 397.81, "RPBE": 397.88, "PBEsol": 398.04}], "agreement": {"margin": 0.1, "all methods": {"on_each_member's_sign": {"agree": 3, "disagree": 0}, "on_each_pair's_order": {"agree": 3, "disagree": 0}}, "RPBE against r²SCAN": {"on_each_member's_sign": {"agree": 3, "disagree": 0}, "on_each_pair's_order": {"agree": 3, "disagree": 0}, "mean_difference": 0.06, "mean_absolute_difference_as_percent_of_the_mean_size": 0.0, "mean_absolute_difference_in_changes_between_members_as_percent_of_their_mean_size": 5.0}, "PBEsol against r²SCAN": {"on_each_member's_sign": {"agree": 3, "disagree": 0}, "on_each_pair's_order": {"agree": 3, "disagree": 0}, "mean_difference": 0.21, "mean_absolute_difference_as_percent_of_the_mean_size": 0.1, "mean_absolute_difference_in_changes_between_members_as_percent_of_their_mean_size": 6.0}}}, {"quantity": "C 1s binding energy from the Fermi level, in eV", "methods_and_checks": ["Plane-wave PAW DFT in VASP 6.6.1, as the difference of total energies with and without a core hole, corrected on a surface for the hole's periodic images. Each functional takes the same structure, which r²SCAN+rVV10 in our DFT code relaxed, mostly from a learned potential's proposal. Each element's binding energies are tied to one measured line, so the functionals' agreement on their size shows little, and it's their changes between members that test them. The runs have a frozen core, and on our test molecules r²SCAN's 2p shifts of Al, Si, P and S were on average 6 to 7% larger than all-electron PySCF's, by up to 0.6 eV, and some metals' were off by as large a share or more. A small shift whose initial- and final-state parts nearly cancel can be off by a larger one. A member with unlike atoms of an element gives the sort that its note names. Unless the quantity names an element, that atom can be of another element from one member to the next, as the one that binds comes first. Outside metals each face has its own zero, its vacuum level, so a change of binding energy between faces includes that of their potentials, and spectra wouldn't show it as it stands. Members can differ in their site and coverage, and their own records have the known errors."], "members": [{"member": "Zr(NMe2)4", "note": "1s of C in Zr(NMe2)4, bonded to 3 H and N; its sort is unchecked against measurements", "r²SCAN": 284.64, "RPBE": 284.66, "PBEsol": 284.62}, {"member": "ZrCp(NMe2)3", "note": "1s of C in ZrCp(NMe2)3, bonded to 3 H and N; its sort is unchecked against measurements", "r²SCAN": 285.27, "RPBE": 285.23, "PBEsol": 285.19}, {"member": "Zr(NEtMe)4", "note": "1s of C in Zr(NEtMe)4, bonded to 2 H, N and C; the mean of 1 at 284.69 and 3 at 284.64 in r²SCAN; its sort is unchecked against measurements", "r²SCAN": 284.66, "RPBE": 284.68, "PBEsol": 284.67}], "agreement": {"margin": 0.1, "all methods": {"on_each_member's_sign": {"agree": 3, "disagree": 0}, "on_each_pair's_order": {"agree": 2, "disagree": 0, "too_close_to_tell": 1}}, "RPBE against r²SCAN": {"on_each_member's_sign": {"agree": 3, "disagree": 0}, "on_each_pair's_order": {"agree": 2, "disagree": 0, "too_close_to_tell": 1}, "mean_difference": 0.0, "mean_absolute_difference_as_percent_of_the_mean_size": 0.0, "mean_absolute_difference_in_changes_between_members_as_percent_of_their_mean_size": 9.5}, "PBEsol against r²SCAN": {"on_each_member's_sign": {"agree": 3, "disagree": 0}, "on_each_pair's_order": {"agree": 2, "disagree": 0, "too_close_to_tell": 1}, "mean_difference": -0.03, "mean_absolute_difference_as_percent_of_the_mean_size": 0.0, "mean_absolute_difference_in_changes_between_members_as_percent_of_their_mean_size": 14.3}}}]}